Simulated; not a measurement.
{"material": "amorphous SiO₂/largely crystalline HfO₂ with an oxide layer of 75% V and 25% Mg", "family": "dipole layers between amorphous silica and largely crystalline hafnia", "design": {"dopant": "Mg", "codopant": "V", "share": 75}, "added_cations_1e14_per_cm2": {"Mg": 1.81, "V": 5.44}, "method": "Learned potentials made this structure. NEP89 quenched the two films, and PET-MAD relaxed them, and then, with every mass set to 25 u, melted the middle of the stack at 5000 K, held it at 3200 K for 4.5 ps, cooled it to 1400 K in 9 ps and then to 100 K, and relaxed it. r²SCAN at 500 eV (PAW, Γ point, dipole correction) then relaxed it for up to 12 steps, towards 0.12 eV/Å. Atoms tagged 0 stayed where the potentials put them, and those tagged 2 moved as one body. The undoped stacks' and crystalline oxides' values were calculated beforehand in the DFT code, with the same PAW files. A threshold shift is the vacuum step of a blank, which is the same stack with a layer of HfO₂, less this stack's.", "check_against_measurements": "This method missed its check: for six elements, differences between mean shifts were 0.32 V off, where 0.25 was allowed and predicting no change gives 0.44. That supports a large change's direction, and not its size. The other quantities are unchecked. No measured shift was compared for V.", "limits": "There is no silicon channel, gate metal or fixed charge, and the layer was put at the interface by hand. The potentials have no explicit long-range electrostatics. PET-MAD's energies favour large dipoles more than r²SCAN's do, so it probably exaggerates differences between layers. The slab's free faces can set its gap. The melt's height is fixed by an assumed volume for each oxide, which the added thickness mostly repeats.", "note": "This is one small glass. Its step scatters from glass to glass by 0.6 to 1.2 V, depending on the layer, so only the mean of many is a prediction. A state's shares are as the DFT code divides it among the atoms, and another division would give other shares.", "zero_of_the_shifts": "The blank only adds HfO₂ to HfO₂, which should shift nothing, yet its vacuum step lies 0.26 ± 0.05 V from that of the stack with no layer, for an unknown cause. So the zero of these shifts is unsure by about that much, and those from the blank were mostly more negative than the measured ones. This layer's mean shift is negative from the blank and positive from the stack with no layer, so the calculation doesn't show which way it moves a threshold.", "threshold_shift_of_all_cells_V": {"mean": -0.154, "standard_error": 0.07, "cells": 122, "mean_from_the_stack_with_no_layer": 0.121}, "r2SCAN": {"vacuum_step_hafnia_less_silica_eV": -1.024, "slab_gap_eV": 2.148, "highest_filled_state_shares": {"O": 0.95, "Si": 0.0, "Hf": 0.04, "V": 0.01, "Mg": 0.0}, "lowest_empty_state_shares": {"O": 0.26, "Si": 0.01, "Hf": 0.0, "V": 0.73, "Mg": 0.0}, "threshold_shift_V": -0.438, "largest_force_left_eV_per_angstrom": 0.116, "dopants": {"Mg": {"effective_coordination_number": 3.94, "oxygen_bond_angstrom": 2.008, "share_of_its_oxygens_on_Si": 0.0, "share_of_its_oxygens_on_Hf": 0.57}, "V": {"effective_coordination_number": 3.72, "oxygen_bond_angstrom": 1.709, "share_of_its_oxygens_on_Si": 0.1, "share_of_its_oxygens_on_Hf": 0.52}}, "Si_O_Si_bridges": 47, "oxygens_on_one_Si": 2, "O_O_bonds": 0}, "structure_from_the_learned_potentials": {"cell_angstrom": [10.5, 10.5, 30.0], "elements": "O Si O O O O O O O O O O O Si Si Si O O Si Si O O O O Si Si O Si Si O Si O Si O O O O Si O Si Si O O O Si O O O O O Si O O O O O O O Si O Si O Si O O Si Si Si Si O O O Hf O O Hf Hf O O O O O O O O O O O O Hf O O O Hf O Hf O O O O O O Hf O Hf O O Hf Hf Hf O O Hf O O O Hf Hf O O O O Hf O Hf Hf O Hf O Hf O Hf O O Hf Hf O O O Hf O O O Hf O O O O O O V O O Mg O O O O O V V Mg O V O O V V O", "tags": "0110011100010000110011011111000110010011100000101001011000011110001100111112112222211121222111121121222111221121222211221121212211222112221112121111111111111111111111111", "positions_angstrom": [[9.02, 7.674, 6.284], [8.041, 7.946, 12.321], [3.12, 6.976, 10.932], [6.569, 7.898, 8.894], [5.704, 0.952, 7.936], [3.033, 8.73, 12.834], [7.086, 6.657, 12.717], [2.56, 1.903, 9.666], [7.184, 9.766, 6.346], [5.627, 4.313, 5.718], [6.888, 3.154, 7.603], [1.328, 3.136, 11.645], [9.786, 10.264, 6.244], [10.114, 6.482, 6.622], [3.222, 9.884, 6.564], [6.782, 3.162, 5.975], [9.558, 7.541, 12.85], [1.667, 6.586, 13.134], [4.653, 4.762, 6.984], [9.652, 3.538, 6.259], [5.645, 6.104, 10.589], [0.613, 6.529, 10.76], [3.261, 10.345, 8.116], [5.912, 2.761, 9.96], [5.79, 5.811, 12.174], [2.042, 6.264, 9.984], [2.242, 9.896, 10.451], [0.219, 6.48, 12.367], [9.175, 4.836, 8.881], [6.327, 1.685, 5.484], [5.993, 0.391, 6.412], [6.981, 10.222, 10.223], [3.101, 10.021, 11.858], [0.166, 2.249, 6.117], [3.303, 5.57, 6.559], [10.145, 4.98, 12.652], [5.41, 5.811, 7.95], [2.508, 6.942, 6.976], [4.699, 10.134, 11.556], [5.556, 2.866, 11.535], [7.663, 8.904, 9.543], [2.224, 7.022, 8.569], [3.272, 8.268, 6.484], [9.987, 6.098, 8.214], [8.67, 9.215, 6.775], [1.891, 0.118, 5.943], [8.332, 8.03, 10.728], [4.352, 3.371, 7.82], [6.245, 1.514, 12.189], [10.084, 5.055, 5.812], [0.534, 0.724, 6.646], [9.728, 4.164, 10.239], [1.067, 7.062, 6.265], [2.376, 0.806, 12.562], [6.104, 4.202, 12.294], [8.748, 9.251, 8.396], [8.274, 3.358, 5.403], [9.363, 3.619, 7.842], [5.638, 2.512, 8.409], [3.937, 3.076, 11.548], [6.296, 10.43, 11.694], [4.452, 6.341, 12.974], [10.258, 3.7, 11.677], [4.597, 10.316, 5.844], [0.81, 0.624, 8.276], [6.348, 6.304, 9.15], [2.608, 3.203, 10.625], [3.089, 7.139, 12.537], [2.168, 0.381, 9.166], [7.698, 5.417, 9.145], [7.173, 9.355, 12.635], [2.408, 4.652, 9.881], [0.199, 7.806, 19.189], [4.664, 2.646, 16.555], [7.21, 0.846, 20.729], [1.968, 0.82, 24.164], [2.114, 10.379, 20.47], [1.979, 1.512, 18.727], [3.716, 7.219, 24.596], [3.716, 10.026, 24.537], [7.215, 10.028, 24.544], [7.218, 1.969, 24.595], [3.717, 4.776, 24.542], [0.277, 3.597, 20.887], [5.409, 5.887, 18.817], [7.184, 6.06, 17.185], [8.957, 4.823, 22.588], [7.117, 3.198, 17.245], [8.966, 7.544, 22.781], [8.966, 0.822, 24.167], [5.465, 10.071, 22.583], [5.863, 0.852, 18.597], [0.275, 8.894, 20.965], [5.501, 10.146, 20.413], [3.442, 5.058, 16.826], [1.967, 6.07, 24.169], [8.883, 6.771, 19.089], [7.2, 8.791, 20.666], [8.956, 10.071, 22.583], [5.128, 8.651, 18.933], [7.215, 4.778, 24.55], [5.466, 4.822, 22.588], [5.468, 0.821, 24.168], [6.041, 5.106, 15.183], [5.494, 4.74, 20.472], [3.642, 4.021, 20.978], [3.717, 1.967, 24.594], [0.218, 3.407, 23.069], [0.198, 2.397, 19.113], [1.844, 4.904, 20.558], [1.964, 4.818, 22.586], [0.866, 6.649, 17.443], [3.719, 8.656, 23.066], [1.968, 2.292, 22.777], [5.467, 7.544, 22.783], [1.964, 10.067, 22.582], [5.43, 4.523, 17.147], [8.958, 5.228, 20.458], [0.215, 10.026, 24.534], [0.218, 7.219, 24.594], [3.702, 9.069, 21.052], [9.051, 3.925, 18.952], [0.218, 8.656, 23.065], [0.282, 6.209, 20.6], [7.217, 3.412, 23.072], [9.048, 10.31, 20.403], [7.218, 7.22, 24.597], [3.718, 3.407, 23.068], [8.955, 1.328, 18.935], [7.208, 2.274, 19.219], [0.219, 1.967, 24.594], [8.966, 6.073, 24.172], [5.469, 2.294, 22.783], [7.09, 6.086, 20.693], [6.898, 7.378, 19.084], [5.468, 6.072, 24.173], [8.967, 2.295, 22.781], [0.216, 4.777, 24.54], [9.522, 9.275, 18.8], [3.992, 1.678, 18.226], [5.221, 3.345, 18.992], [1.967, 7.541, 22.779], [0.298, 0.935, 20.595], [7.216, 8.661, 23.069], [2.009, 9.019, 18.898], [10.429, 10.32, 12.392], [9.223, 10.277, 16.078], [9.679, 2.309, 12.248], [8.304, 2.087, 15.08], [7.167, 3.573, 20.856], [7.662, 9.343, 16.027], [3.739, 10.377, 17.258], [2.732, 6.304, 19.319], [8.861, 4.068, 16.992], [7.324, 8.789, 17.537], [3.879, 0.936, 20.242], [3.446, 7.71, 16.891], [0.463, 1.402, 14.498], [10.202, 2.5, 16.929], [3.598, 8.852, 17.995], [2.197, 5.664, 17.821], [6.396, 1.872, 15.929], [6.513, 10.441, 15.582], [7.415, 6.089, 15.489], [7.623, 7.858, 15.066], [8.786, 5.186, 15.337], [9.668, 1.425, 15.684], [0.591, 1.196, 12.753], [1.48, 4.214, 18.601]]}, "structure_after_r2SCAN": {"cell_angstrom": [10.5, 10.5, 30.0], "elements": "O Si O O O O O O O O O O O Si Si Si O O Si Si O O O O Si Si O Si Si O Si O Si O O O O Si O Si Si O O O Si O O O O O Si O O O O O O O Si O Si O Si O O Si Si Si Si O O O Hf O O Hf Hf O O O O O O O O O O O O Hf O O O Hf O Hf O O O O O O Hf O Hf O O Hf Hf Hf O O Hf O O O Hf Hf O O O O Hf O Hf Hf O Hf O Hf O Hf O O Hf Hf O O O Hf O O O Hf O O O O O O V O O Mg O O O O O V V Mg O V O O V V O", "tags": "0110011100010000110011011111000110010011100000101001011000011110001100111112112222211121222111121121222111221121222211221121212211222112221112121111111111111111111111111", "positions_angstrom": [[9.02, 7.674, 6.284], [8.054, 7.986, 12.319], [3.131, 6.975, 10.938], [6.569, 7.898, 8.894], [5.704, 0.952, 7.936], [3.027, 8.751, 12.82], [7.096, 6.709, 12.713], [2.57, 1.909, 9.658], [7.184, 9.766, 6.346], [5.627, 4.313, 5.718], [6.888, 3.154, 7.603], [1.321, 3.145, 11.632], [9.786, 10.264, 6.244], [10.114, 6.482, 6.622], [3.222, 9.884, 6.564], [6.782, 3.162, 5.975], [9.573, 7.576, 12.839], [1.682, 6.603, 13.135], [4.653, 4.762, 6.984], [9.652, 3.538, 6.259], [5.655, 6.112, 10.592], [0.626, 6.548, 10.764], [3.261, 10.345, 8.116], [5.908, 2.788, 9.954], [5.812, 5.846, 12.183], [2.05, 6.272, 9.989], [2.231, 9.917, 10.463], [0.233, 6.51, 12.371], [9.175, 4.836, 8.881], [6.327, 1.685, 5.484], [5.993, 0.391, 6.412], [6.963, 10.231, 10.208], [3.096, 10.058, 11.869], [0.166, 2.249, 6.117], [3.303, 5.57, 6.559], [10.161, 5.01, 12.657], [5.41, 5.811, 7.95], [2.508, 6.942, 6.976], [4.692, 10.169, 11.558], [5.557, 2.898, 11.534], [7.656, 8.914, 9.541], [2.224, 7.022, 8.569], [3.272, 8.268, 6.484], [9.987, 6.098, 8.214], [8.67, 9.215, 6.775], [1.891, 0.118, 5.943], [8.34, 8.057, 10.725], [4.352, 3.371, 7.82], [6.248, 1.542, 12.162], [10.084, 5.055, 5.812], [0.534, 0.724, 6.646], [9.719, 4.172, 10.249], [1.067, 7.062, 6.265], [2.382, 0.839, 12.578], [6.103, 4.231, 12.303], [8.748, 9.251, 8.396], [8.274, 3.358, 5.403], [9.363, 3.619, 7.842], [5.638, 2.512, 8.409], [3.937, 3.102, 11.537], [6.293, 10.456, 11.684], [4.473, 6.375, 12.979], [10.261, 3.724, 11.691], [4.597, 10.316, 5.844], [0.81, 0.624, 8.276], [6.348, 6.304, 9.15], [2.607, 3.21, 10.618], [3.104, 7.159, 12.542], [2.168, 0.381, 9.166], [7.698, 5.417, 9.145], [7.18, 9.392, 12.622], [2.402, 4.659, 9.871], [0.314, 8.129, 19.399], [4.797, 2.937, 16.771], [7.323, 1.172, 20.945], [2.096, 1.172, 24.374], [2.241, 10.714, 20.676], [2.108, 1.808, 18.956], [3.844, 7.571, 24.806], [3.844, 10.378, 24.746], [7.343, 10.38, 24.754], [7.346, 2.322, 24.804], [3.845, 5.129, 24.751], [0.403, 3.934, 21.088], [5.574, 6.194, 19.002], [7.344, 6.3, 17.359], [9.085, 5.176, 22.798], [7.262, 3.439, 17.444], [9.094, 7.897, 22.99], [9.094, 1.175, 24.376], [5.593, 10.424, 22.792], [5.99, 1.145, 18.797], [0.4, 9.235, 21.163], [5.618, 10.461, 20.622], [3.603, 5.373, 17.042], [2.095, 6.423, 24.378], [9.007, 7.071, 19.288], [7.321, 9.114, 20.868], [9.084, 10.424, 22.792], [5.246, 8.953, 19.145], [7.343, 5.131, 24.76], [5.594, 5.175, 22.797], [5.596, 1.174, 24.378], [6.186, 5.322, 15.37], [5.626, 5.061, 20.673], [3.773, 4.351, 21.185], [3.845, 2.319, 24.804], [0.346, 3.76, 23.278], [0.333, 2.706, 19.323], [1.974, 5.237, 20.768], [2.092, 5.171, 22.796], [1.026, 6.984, 17.672], [3.847, 9.009, 23.275], [2.096, 2.645, 22.986], [5.595, 7.896, 22.993], [2.092, 10.42, 22.791], [5.578, 4.804, 17.338], [9.094, 5.53, 20.648], [0.343, 10.379, 24.744], [0.346, 7.571, 24.804], [3.825, 9.407, 21.253], [9.222, 4.243, 19.118], [0.346, 9.008, 23.274], [0.412, 6.537, 20.794], [7.345, 3.765, 23.281], [9.174, 10.639, 20.615], [7.346, 7.573, 24.806], [3.846, 3.76, 23.278], [9.086, 1.65, 19.164], [7.326, 2.574, 19.436], [0.347, 2.32, 24.803], [9.094, 6.425, 24.381], [5.597, 2.647, 22.992], [7.223, 6.41, 20.906], [7.042, 7.689, 19.304], [5.596, 6.424, 24.382], [9.095, 2.648, 22.99], [0.344, 5.129, 24.749], [9.606, 9.577, 19.015], [4.12, 1.978, 18.436], [5.364, 3.649, 19.209], [2.095, 7.894, 22.988], [0.426, 1.272, 20.812], [7.344, 9.014, 23.278], [2.145, 9.329, 19.11], [10.424, 10.374, 12.545], [9.324, 10.485, 16.223], [9.685, 2.354, 12.312], [8.44, 2.301, 15.272], [7.319, 3.912, 21.049], [7.773, 9.55, 16.147], [3.863, 10.68, 17.477], [2.909, 6.604, 19.544], [9.022, 4.264, 17.152], [7.427, 9.026, 17.663], [4.017, 1.271, 20.458], [3.566, 8.004, 17.1], [0.54, 1.557, 14.571], [10.357, 2.689, 17.09], [3.722, 9.15, 18.207], [2.361, 5.997, 18.033], [6.513, 2.09, 16.174], [6.648, 10.675, 15.704], [7.566, 6.304, 15.675], [7.742, 8.054, 15.175], [8.944, 5.402, 15.517], [9.811, 1.624, 15.833], [0.606, 1.26, 12.827], [1.635, 4.54, 18.795]]}, "run_times": ["melt and quench of 2 cells with the learned potential PET-MAD, 64 runs (169 atoms): 4,422 to 5,879 s each on 4 vCPUs (AMD EPYC).", "r²SCAN relaxation, 128 runs (169 atoms): 109 to 1,428 s each on 16 vCPUs (AMD EPYC, Intel Xeon).", "HSE06 single point, 4 runs (169 atoms): 686 to 1,022 s each on 16 vCPUs (AMD EPYC)."]}